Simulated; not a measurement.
{"formula": "Ac(SO4)F", "space_group": "C2/m", "property": "band gap", "method": {"name": "HSE06, without phonons or spin–orbit coupling, but for the values that name the coupling", "program": "dft"}, "notes": ["The change that spin–orbit coupling makes to the gap is from HSE06 made self-consistent with it."], "caution": "The crystal's structure or ground state is in some doubt; see the notes after the results.", "structure": {"cell": {"a": 9.571, "b": 7.509, "c": 6.842, "beta": 104.27}, "sites": [["Ac", "4i", 0.212, 0, 0.1465], ["S", "4i", 0.3547, 0, 0.7381], ["O", "4i", 0.2662, 0, 0.5309], ["O", "4i", 0.492, 0, 0.2559], ["O", "8j", 0.182, 0.3418, 0.1505], ["F", "4i", 0.0316, 0, 0.8248]], "relaxed_in": "r²SCAN", "starting_structure": "a calculated one from the Alexandria database"}, "values": {"band_gap_eV": 7.54, "gap_type": "direct", "valence_top_at": "Γ", "conduction_bottom_at": "Γ", "least_direct_gap_eV": 7.54, "band_gap_with_spin_orbit_eV": 7.54, "least_direct_gap_with_spin_orbit_eV": 7.54}, "ground_state": {"method": "r²SCAN", "program": "dft", "energy_above_hull_meV_per_atom": 42, "band_gap_eV": 6.42, "band_gap_with_spin_orbit_eV": 6.43, "magnetic_order": "none"}, "notes_on_the_results": {"notes": ["The remaining notes are on the crystal's structure and ground state.", "Another structure of this formula, one built by analogy with a form of GdSO₄F, in space group Pnma, lies 20 meV per atom below the crystal."], "on_the_method": {"known_error": "In our tests on 19 crystals other than halides to which it gave over 6 eV, HSE06 missed the measured gap, mostly an edge of absorption, by 0.65 eV on average, and was usually too narrow."}}, "run_times": {"this_property": ["HSE06 single point with band energies (14 atoms, 3×3×3 k-mesh, bands at 5 k-points): 15 s on 16 vCPUs (Intel Xeon).", "HSE06 single point (14 atoms, 18 k-points): 16 s on 16 vCPUs (Intel Xeon).", "HSE06+SOC single point (14 atoms, 18 k-points): 4.2 min on 32 vCPUs (Intel Xeon).", "Together these used 2.4 vCPU-hours."]}}